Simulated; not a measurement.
{"formula": "Cu2AgZn2Ga2", "space_group": "C2/m", "property": "orbital make-up of the electronic states", "method": {"name": "r²SCAN, with Löwdin's projections of the states", "program": "our DFT code", "known_error": "In our tests on 61 crystals, our DFT code and VASP agreed within 0.05 eV on a centre and 1 point on a share nine times in ten, but another choice of orbitals often changes a share by 10 to 60% of itself, and typically moves a centre by 0.1 eV, or by 0.3 for an early metal's d and 0.7 for a metal's p."}, "notes": ["Our DFT code projects the states on free atoms' orbitals, made orthogonal by Löwdin's method, and our own script averages over energy, so counts and shares are approximate.", "A shell's centre is the mean energy of the middle 80% of its filled states, over all its element's atoms, and its marks are the means around their 10% and 90% points. Its count includes its share of the bonds, so a formally empty shell has one too.", "In our tests against measurement (in arXiv:1505.05245 and arXiv:2007.11150), r²SCAN put the d states of Zn and Cd 1.6 to 3.2 eV too high.", "Energies are from the Fermi level, and states are counted down to −12 eV, or −17 for Zn 3d, Ga 4s and Ga 4p. A shell may have gaps between its marks, so its centre is a mean and needn't be a level. Weight in a distant band can pull a mark far out, and the centre too.", "Densities of states are of both spins, and are converged to about 5%, except beside narrow peaks and in dips. Those at the Fermi level are averaged over about 0.1 eV, so beside a steep edge they take in its tail.", "The rest of the states lies in shells that aren't named, such as most elements' outer s, or in no orbital, as between the atoms. Most metals' empty p shells aren't projected on, so their neighbours' counts and shares take in part of that weight."], "caution": "The crystal's structure or ground state is in some doubt; see the notes after the results.", "structure": {"cell": {"a": 8.804, "b": 3.284, "c": 6.967, "beta": 91.05}, "sites": [["Cu", "4i", 0.1514, 0, 0.4318], ["Ag", "2a", 0, 0, 0], ["Zn", "4i", 0.4427, 0, 0.3201], ["Ga", "4i", 0.2751, 0, 0.8319]], "relaxed_in": "r²SCAN", "starting_structure": "a calculated one from the Alexandria database"}, "values": {"filled_shells": {"Cu 3d": {"electrons_per_atom": 9.8, "centre_eV": -3.58, "lower_mark_eV": -4.7, "upper_mark_eV": -2.6}, "Ag 4d": {"electrons_per_atom": 9.7, "centre_eV": -5.71, "lower_mark_eV": -6.9, "upper_mark_eV": -4.5}, "Zn 3d": {"electrons_per_atom": 10.0, "centre_eV": -7.99, "lower_mark_eV": -8.3, "upper_mark_eV": -7.4}, "Ga 4s": {"electrons_per_atom": 1.4, "centre_eV": -6.57, "lower_mark_eV": -10.1, "upper_mark_eV": -1.3}, "Ga 4p": {"electrons_per_atom": 2.7, "centre_eV": -4.13, "lower_mark_eV": -8.5, "upper_mark_eV": -0.8}}, "states_at_the_fermi_level_per_eV_per_atom": 0.25, "mean_states_per_eV_per_atom_in_ranges_from_the_fermi_level": {"−1.5 to 0 eV": 0.28, "−0.3 to 0 eV": 0.24, "0 to 0.3 eV": 0.26, "0 to 1.5 eV": 0.26}, "shares_at_the_fermi_level_percent": {"Ga 4p": 37, "Ga 4s": 13, "Cu 3d": 8, "Ag 4d": 4, "Zn 3d": 1, "the rest": 37}, "states_at_the_fermi_level_per_eV_per_atom_of_its_element": {"Cu 3d": 0.074, "Ag 4d": 0.067, "Zn 3d": 0.008, "Ga 4s": 0.11, "Ga 4p": 0.33}}, "ground_state": {"method": "r²SCAN", "program": "our DFT code", "energy_above_hull_meV_per_atom": 106, "magnetic_order": "none"}, "notes_on_the_results": {"notes": ["Within 1.5 eV of the Fermi level the density of states, per eV and atom and averaged over about 0.1 eV, is highest (0.31) at −1.05 eV. Within 1.5 eV of the Fermi level it is lowest (0.23) at −0.20 eV.", "The remaining notes are on the crystal's structure and ground state.", "The crystal's relaxation moved far from the starting structure."]}, "run_times": {"this_property": ["Our DFT code, r²SCAN single point with density of states (7 atoms, 720 k-points, 4,410-point k-mesh for the density of states): 50 s on 16 vCPUs (Intel Xeon)."]}}